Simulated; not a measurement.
{"formula": "HfCoSi", "space_group": "Pnma", "property": "dilute substitutional solute", "of": {"solute": "P"}, "method": {"name": "r²SCAN supercell, relaxed in a fixed cell and corrected for its strain", "program": "dft", "known_error": "In pure non-magnetic metals, plain r²SCAN missed 22 measured heats of solution by 0.13 eV on average and up to 0.5, 32 changes of volume by 0.6 Å³ and up to 3.8, with transition metals' the worst, and 18 bindings with a vacancy by 0.07 eV and up to 0.2, and all three heats at saturation were 0.3 to 0.7 eV too high; no compound was checked; no magnet was checked in this functional."}, "notes": ["One atom of P took the place of one of Si or Co or Hf in a ferromagnetic supercell of 48 atoms that repeats every 9.5 Å, and the atoms were relaxed in the fixed cell. Each of three unlike sites was calculated.", "The values leave out spin–orbit coupling.", "The remaining notes are on the crystal's structure and ground state.", "r²SCAN can give a metal moments that are too large, or that the real one lacks, and can choose the wrong order."], "values": {"replaces": "Si", "heat_of_solution_from_its_element_eV": -2.43, "chemical_potential_of_the_replaced_atom_for_that_heat_from_its_element_eV": -1.59, "heat_of_solution_at_saturation_eV": 0.03, "change_of_volume_Å3_per_solute_atom": -2.7}, "structure": {"cell": {"a": 6.351, "b": 3.86, "c": 7.017}, "sites": [["Hf", "4c", 0.0041, 0.25, 0.1941], ["Co", "4c", 0.1508, 0.25, 0.5649], ["Si", "4c", 0.2834, 0.25, 0.8924]], "relaxed_in": "r²SCAN", "starting_structure": "a calculated one from the Materials Project"}, "ground_state": {"method": "r²SCAN", "program": "dft", "energy_above_hull_meV_per_atom": 0, "magnetic_order": "ferromagnetic"}, "notes_on_the_results": {"notes": ["Its heat of solution on Si is −2.43 eV, counted from black P (space group Cmce; measured enthalpies usually start from red P or else from white P, which lies higher), so dissolving it gives off heat. That is for the growth of the host that favours the solute most, with a chemical potential, counted from the element at 0 K, of −1.59 eV for Si, in equilibrium with solid HfCo from the Materials Project. The heat would be 0.16 eV on Co and 2.28 eV on Hf, in the growth that favours each. So those differences needn't be site preferences. The P prefers the site of Si to that of Co by 3.06 eV where the host is grown poorest in Si, the site of Si to that of Co by 2.18 eV where it is poorest in Co, and the site of Si to that of Co by 1.52 eV where it is poorest in Hf. At saturation the heat on Si is 0.03 eV, with chemical potentials, counted from the elements at 0 K, of −1.50 eV for P and −0.61 eV for Si, in equilibrium with solid HfCoP from the Materials Project. The higher the heat at saturation, the less dissolves.", "With the P on Si, relaxing moves the nearest atoms: 4 Co by 0.04 Å inwards on average; 5 Hf by 0.02 Å inwards on average. The P ends 0.04 Å off the site, and as nearest neighbours has 4 Co at 2.30 to 2.39 Å and 5 Hf at 2.70 to 2.73 Å. By the cell's stress and the host's bulk modulus, each atom of P would shrink the crystal by 2.7 Å³, or 19% of a mean atom's volume. The P has next to no moment. It changes the crystal's net moment by −0.08 μB.", "On Co the P would change the volume by +1.5 Å³, ends 0.58 Å off the site, and has 3 Si at 2.36 to 2.49 Å and 5 Hf at 2.63 to 2.72 Å. On Hf it would change the volume by −2.2 Å³, ends 0.60 Å off the site, and has 3 Co at 2.26 to 2.36 Å and 4 Si at 2.68 Å.", "No site between the atoms was calculated. Each cell was relaxed again after the P had been pushed 0.3 Å off its place, so that no symmetry could hold it. That gained no more than 0.02 eV. A lower form may still have been missed. Zero-point motion and the entropy of vibrations are left out."]}, "run_times": {"this_property": ["Choice of a supercell: 2 s on 16 vCPUs (Intel Xeon).", "r²SCAN single point, 6 runs (spin-polarised): from 29 s (12 atoms, 864 k-points) to 8.8 min (48 atoms, 6×6×6 k-mesh) on 16 vCPUs (AMD EPYC), summing to 24 min.", "r²SCAN relaxation in a fixed cell, 9 runs (48 atoms, 3×3×3 k-mesh, spin-polarised): from 72 s (4 steps) to 3.3 min (6 steps) on 16 vCPUs (AMD EPYC), summing to 20 min.", "Together these used 12 vCPU-hours.", "Its runs, timed or not, include those on the perfect crystal, but not any shared ones behind its elements' energies and its competing phases."]}}